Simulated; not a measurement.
{"formula": "La6PtAs2", "space_group": "P-62m", "property": "plasma frequency and Fermi velocity", "method": {"name": "r²SCAN+rVV10", "program": "The DFT code and BoltzTraP2 26.3.1", "known_error": "In our tests on 28 metals, its plasma frequencies missed the measured ones by 13% in the median and were mostly too high, most of all in the magnets Fe and FeSn, at 1.7 and 2.6 times the measured."}, "notes": ["BoltzTraP2 interpolated the bands from 984 irreducible k-points. The sums over the Fermi surface are at 300 K, without spin–orbit coupling, averaged over magnetic domains. The plasma frequency is Drude's, unscreened. All electrons are taken to have one mean free path λ, which isn't calculated. Correlations that make electrons heavier are left out.", "These are the figures of the magnetic order that is given, and can change much with that order."], "caution": "The crystal's structure or ground state is in some doubt; see the notes after the results.", "structure": {"cell": {"a": 8.427, "c": 4.138}, "sites": [["La", "3f", 0.4204, 0, 0], ["La", "3g", 0.7452, 0, 0.5], ["Pt", "1a", 0, 0, 0], ["As", "2d", "1/3", "2/3", 0.5]], "relaxed_in": "r²SCAN+rVV10", "starting_structure": "a calculated one from the Alexandria database"}, "values": {"plasma_frequency_eV": 1.94, "rms_fermi_velocity_1e5_m_per_s": 2.35, "resistivity_times_mean_free_path_1e-16_ohm_m2": 32.8, "lowest_plasma_frequency_eV": 1.77, "highest_plasma_frequency_eV": 2.25, "resistivity_times_mean_free_path_along_best_axis_1e-16_ohm_m2": 25.2, "resistivity_times_mean_free_path_along_worst_axis_1e-16_ohm_m2": 38.6, "spin_polarisation_of_current_percent": 9}, "ground_state": {"method": "r²SCAN+rVV10", "program": "dft", "energy_above_hull_meV_per_atom": 68, "magnetic_order": "ferrimagnetic", "kind_of_order_is_decided_in_this_method": false}, "notes_on_the_results": {"notes": ["The plasma frequency is 1.77 eV in the ab plane and 2.25 along c, with a root mean square of 1.94.", "The resistivity times λ is 38.6 × 10⁻¹⁶ Ω m² in the ab plane and 25.2 along c, with a harmonic mean of 32.8.", "The mean plasma frequency is 1.44 eV for the majority spin and 1.31 eV for the minority spin, which add in squares. In these sums the two spins have 0.36 and 0.38 states per eV and atom, with root-mean-square velocities of 2.49 and 2.21 × 10⁵ m/s. With one relaxation time, the current's spin polarisation is 9%, in favour of the majority spin.", "The remaining notes are on the crystal's structure and ground state.", "The magnetic order is undecided, since most of the net moment is that of La spins, alone or in chains or layers, on which the other spins' couplings largely cancel, and no order was obtained that differs only in that these alternate. DFT often gives a metal weak moments that the real one lacks, so this one's may not be real.", "In its magnetic order, a distortion shifts atoms by up to 0.02 Å, which is averaged out in the structure that is given."]}, "run_times": {"this_property": ["r²SCAN+rVV10 single point with band energies, 8 runs (9 atoms, 432 k-points, spin-polarised): from 1.7 min (bands at 63 k-points) to 3.9 min (bands at 320 k-points) on 16 vCPUs (Intel Xeon), summing to 23 min.", "BoltzTraP2, band interpolation and Boltzmann transport, 4 runs (9 atoms): from 5 s (15 bands, 152 irreducible k-points) to 11 s (15 bands, 984 irreducible k-points) on 4 vCPUs (AMD EPYC), summing to 28 s.", "Together these used 6.2 vCPU-hours."]}}